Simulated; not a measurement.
{"formula": "Ba2WO3F4", "space_group": "Cc", "property": "lattice thermal conductivity", "of": {"temperature_K": 300}, "method": {"name": "the phonons' Boltzmann equation with three-phonon, four-phonon and isotope scattering, and wave-like tunnelling between branches, on forces from r²SCAN", "program": "The DFT code, phono3py 4.13 and FourPhonon 1.3, with our own scripts for the force constants", "known_error": "In our test of r²SCAN near 300 K on 7 crystals with such strongly damped phonons, it was typically a factor of 1.4 from the measured value, and mostly too low."}, "notes": ["The crystal is taken as perfectly ordered, and any mixing of its elements on one kind of site, as in a solid solution, would usually lower the conductivity, and greatly if their masses differ widely.", "The conductivity is a mean over directions, for the perfect lattice as it is at 0 K, whether or not that survives to this temperature.", "The force constants were fitted to the forces in 142 randomly displaced supercells, with Born charges found by perturbation theory with r²SCAN.", "The strongest bonds set the cubic forces' share, which says little of a loosely held atom.", "The carriers' medians are weighted by the heat that each mode carries, and that of the free path needn't be the product of the other two. These medians follow whichever modes still carry the heat, so more scattering can raise them.", "Branches are counted from the lowest at each wavevector.", "The phonons' mesh has 350 wavevectors, and a listed mode's share of the heat is that of all its equivalent wavevectors together. The modes nearest Γ also stand for the longer waves that the mesh misses, so their shares, and those of the lowest frequencies, depend on the mesh.", "Tunnelling between branches is in the conductivity, and is left out of the shares of the heat and of the medians.", "The grains' walls are taken to scatter every phonon. The values by axis within one grain have the bulk crystal's tunnelling.", "An element's sites are numbered in the order in which the structure lists them.", "Wavevectors q are in the reciprocal axes of the conventional cell.", "The values leave out spin–orbit coupling.", "The remaining notes are on the crystal's structure and ground state.", "In a wide-gap oxide of Ti, V, Nb, Ta, Mo or W, the gap in r²SCAN is typically 0 to 15% below the measured edge of absorption, by our tests.", "With spin–orbit coupling a gap in r²SCAN is usually too narrow, so it needn't be nearer the real one than the gap without."], "caution": "Some of these results are doubtful; see the notes after them.", "values": {"conductivity_W_per_m_K": 1.3, "conductivity_by_axis_W_per_m_K": {"a": 1.3, "b": 1.0, "c": 1.9}, "principal_conductivities_W_per_m_K": [0.99, 1.0, 1.9], "isotopically_pure_conductivity_W_per_m_K": 1.3, "conductivity_in_100_nm_grains_W_per_m_K": 1.2, "conductivity_by_axis_within_one_100_nm_grain_W_per_m_K": {"a": 1.1, "b": 0.89, "c": 1.7}, "frequency_below_which_heat_is_carried_in_100_nm_grains_cm-1": {"50%": 45, "90%": 680}, "percent_of_heat_by_the_lowest_three_branches_in_100_nm_grains": 66, "lattice_thermal_diffusivity_mm2_per_s": 0.59, "isochoric_heat_capacity_MJ_per_m3_K": 2.21, "heat_carriers": {"median_free_path_nm": 9.7, "median_speed_km_per_s": 2.1, "median_lifetime_ps": 4.8, "percent_of_heat_capacity_that_carries_half_the_heat": 0.92}, "frequency_below_which_heat_is_carried_cm-1": {"50%": 41, "90%": 402}, "percent_of_heat_by_frequency_cm-1": {"0 to 100": 77, "100 to 200": 5, "200 to 300": 4, "300 to 400": 3, "400 to 500": 1, "500 to 600": 0, "600 to 700": 2, "700 to 800": 5, "over 800": 2}, "percent_of_heat_by_branch": {"1": 21, "2": 27, "3": 22, "4": 1, "5": 1, "6": 1, "7 to 60": 26}, "modes_that_carry_the_most_heat": [{"branch": 3, "at": "q = (1/5, 0, −1/7)", "equivalent_wavevectors": 2, "frequency_cm-1": 33, "speed_km_per_s": 4.4, "lifetime_ps": 14, "percent_of_heat": 3.6}, {"branch": 3, "at": "q = (0, 1/5, 0)", "equivalent_wavevectors": 2, "frequency_cm-1": 28, "speed_km_per_s": 3.7, "lifetime_ps": 15, "percent_of_heat": 3.0}, {"branch": 2, "at": "q = (1/5, 1/5, −1/7)", "equivalent_wavevectors": 4, "frequency_cm-1": 24, "speed_km_per_s": 2.3, "lifetime_ps": 17, "percent_of_heat": 2.3}, {"branch": 3, "at": "q = (1/5, 0, 0)", "equivalent_wavevectors": 2, "frequency_cm-1": 26, "speed_km_per_s": 3.4, "lifetime_ps": 14, "percent_of_heat": 2.3}, {"branch": 3, "at": "q = (1/5, 1/5, 0)", "equivalent_wavevectors": 4, "frequency_cm-1": 40, "speed_km_per_s": 3.6, "lifetime_ps": 6.8, "percent_of_heat": 2.2}, {"branch": 3, "at": "q = (0, 0, 1/7)", "equivalent_wavevectors": 2, "frequency_cm-1": 36, "speed_km_per_s": 4.3, "lifetime_ps": 8.5, "percent_of_heat": 2.2}, {"branch": 3, "at": "q = (1/5, 1/5, −1/7)", "equivalent_wavevectors": 4, "frequency_cm-1": 41, "speed_km_per_s": 3.8, "lifetime_ps": 6.0, "percent_of_heat": 2.1}, {"branch": 3, "at": "q = (0, 1/5, 1/7)", "equivalent_wavevectors": 4, "frequency_cm-1": 44, "speed_km_per_s": 3.8, "lifetime_ps": 5.2, "percent_of_heat": 1.8}], "heat_capacity_weighted_anharmonic_linewidth_percent_of_frequency": 4.5, "cubic_forces_at_classical_thermal_displacements_percent_of_harmonic": 17, "four_phonon_percent_of_heat_carrying_phonons_scattering": 12, "tunnelling_percent_of_conductivity": 26}, "structure": {"cell": {"a": 11.481, "b": 9.438, "c": 7.186, "beta": 126.06}, "sites": [["Ba", "4a", 0, 0.1181, 0], ["Ba", "4a", 0.2076, 0.3246, 0.6716], ["W", "4a", 0.3827, 0.031, 0.5483], ["O", "4a", 0.0583, 0.4077, 0.1783], ["O", "4a", 0.2833, 0.1835, 0.3929], ["O", "4a", 0.3674, 0.0607, 0.7919], ["F", "4a", 0.0022, 0.1507, 0.3785], ["F", "4a", 0.1886, 0.0834, 0.893], ["F", "4a", 0.32, 0.4628, 0.0567], ["F", "4a", 0.4619, 0.1664, 0.1905]], "relaxed_in": "r²SCAN", "starting_structure": "a calculated one from the Materials Project"}, "ground_state": {"method": "r²SCAN", "program": "dft", "energy_above_hull_meV_per_atom": 0, "magnetic_order": "none"}, "notes_on_the_results": {"notes": ["The direction of the lowest principal value lies 1° from the normal to b and c.", "The conductivity would be 11% higher without four-phonon scattering, and unchanged in the relaxation-time approximation.", "Our own correction for the longest sound waves, which phono3py's mesh samples poorly, gives 11% of the conductivity.", "Tunnelling isn't calculated again for the mean values without four-phonon scattering, with one isotope of each element and in grains, but is held at 0.34 W/(m K).", "By the fitted force constants, the lowest optical mode at Γ is 60 cm⁻¹, with 48% of its kinetic energy on Ba (39% on Ba2), 32% on W and 15% on F; and the lowest mode of the waves that double the cell, at q = (1/2, 1/2, 0), is 35 cm⁻¹, with 43% of its kinetic energy on W and 38% on Ba (19% on Ba1 and 19% on Ba2). Under 40 cm⁻¹ the fit can be off by tens of cm⁻¹, and can hide a weak instability.", "At 300 K its phonons are strongly damped. Heat then also shifts their frequencies, which is left out, and can change the value by a third or more.", "A separate calculation of its harmonic spectrum, by frozen waves, found no imaginary mode at its own wavevectors."]}, "run_times": {"this_property": ["Drawing of randomly displaced supercells: 4 s on 4 vCPUs (AMD EPYC).", "r²SCAN single point, 82 runs: from 10 s (100 atoms, 2 k-points) to 38 s (100 atoms, 2×2×2 k-mesh) on 16 vCPUs (AMD EPYC), summing to 21 min.", "r²SCAN single point, 64 runs: from 16 s (60 atoms, 2 k-points) to 38 s (80 atoms, 2 k-points) on 4 vCPUs (AMD EPYC), summing to 28 min.", "r²SCAN DFPT permittivity and Born charges with their ground state (20 atoms, 32 k-points, further k-points of its own for the field's response): 19 s on 16 vCPUs (AMD EPYC).", "phono3py and FourPhonon, phonon Boltzmann transport with three-phonon scattering and randomly sampled four-phonon processes, after a fit of force constants to given forces (20 atoms, 350 three-phonon q-points): 11 min on 16 vCPUs (Intel Xeon).", "Together these used 10 vCPU-hours."]}}